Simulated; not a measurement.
{"formula": "BiSbS3", "space_group": "Pnma", "property": "surface energy and band edges", "of": {"face": "(1 0 3)", "termination": "S, with S at 0.16 Å, BiSbS at 1.56 Å, Sb at 1.77 Å, BiS at 2.37 Å and S at 2.95 Å beneath it as cut"}, "method": {"name": "r²SCAN+rVV10 on a slab", "program": "dft"}, "notes": ["The cut isn't flat, but goes round some atoms.", "The cut breaks 3.0 Bi–S (2.94 Å) bonds per nm², besides 4.5 Sb–S (3.09 Å) contacts, for the two new faces together.", "The slab is bare and stoichiometric. A learned potential (PET-OMat) chose its cut and starting positions, from which r²SCAN+rVV10 relaxed it.", "The values leave out spin–orbit coupling.", "The remaining notes are on the crystal's structure and ground state.", "Without spin–orbit coupling, the gap in r²SCAN+rVV10 of a compound of Pb, Bi or Po can be far wider than the real one, as it is in PbTe and Bi₂Te₃.", "With spin–orbit coupling a gap in r²SCAN+rVV10 is usually too narrow, so it needn't be nearer the real one than the gap without."], "caution": "Some of these results are doubtful; see the notes after them.", "values": {"surface_energy_J_per_m2": null, "ionisation_energy_eV": null, "electron_affinity_eV": null}, "structure": {"cell": {"a": 10.571, "b": 3.935, "c": 12.783}, "sites": [["Bi", "4c", 0.1668, 0.25, 0.0334], ["Sb", "4c", 0.0325, 0.25, 0.6404], ["S", "4c", 0.1383, 0.25, 0.4653], ["S", "4c", 0.3216, 0.25, 0.2059], ["S", "4c", 0.4641, 0.25, 0.6245]], "relaxed_in": "r²SCAN+rVV10", "starting_structure": "a calculated one from the Alexandria database", "slab": {"atoms": 60, "thickness_A": 11.9, "surface_cell": {"a": 3.94, "b": 34.19, "gamma": 90.0}}}, "ground_state": {"method": "r²SCAN+rVV10", "program": "dft", "energy_above_hull_meV_per_atom": 25, "magnetic_order": "none"}, "notes_on_the_results": {"notes": ["More than 3.5 Å below the face, neighbouring atoms move 0.9 Å against each other as the slab relaxes, so it may no longer be a piece of this crystal. So its figures are unreliable, and none is given as a value.", "The remaining notes are on the crystal's structure and ground state.", "Another structure of this formula, one from the Materials Project in space group Pnma too but with its atoms arranged differently, lies 23 meV per atom below the crystal."], "on_the_method": {"known_error": "None applies, since it gives no value."}}, "run_times": {"this_property": ["The learned potential PET-OMat, first guess at the structure, which DFT may not use (20 atoms): 9 s on 4 vCPUs (AMD EPYC).", "The learned potential PET-OMat, screening and relaxations of candidate slabs, 3 runs (at most 128 atoms): from 2.0 min (1 face) to 8.2 min (14 faces) on 16 vCPUs (AMD EPYC), summing to 12 min.", "r²SCAN+rVV10 relaxation in a fixed cell, 6 runs (cell with vacuum): from 17 s (20 atoms, 10 k-points, 7 steps) to 5.2 min (100 atoms, 5 k-points, 12 steps) on 16 vCPUs (AMD EPYC), summing to 11 min.", "r²SCAN+rVV10 single point, 5 runs (20 atoms): from 15 s (30 k-points) to 47 s (8 k-points, cell with vacuum) on 4 vCPUs (AMD EPYC), summing to 2.3 min.", "r²SCAN+rVV10 single point, 7 runs (cell with vacuum): from 19 s (40 atoms, 12 k-points) to 1.8 min (100 atoms, 6 k-points) on 16 vCPUs (AMD EPYC), summing to 5.9 min.", "r²SCAN+rVV10 single point with band energies, 2 runs (cell with vacuum): 45 s (40 atoms, 12 k-points, bands at 21 k-points) and 4.7 min (100 atoms, 6 k-points, bands at 15 k-points) on 16 vCPUs (AMD EPYC).", "r²SCAN+rVV10 single point with band energies, 2 runs (20 atoms, bands at 1 k-point): 15 s (12 k-points) and 20 s (32 k-points) on 4 vCPUs (AMD EPYC).", "HSE06 single point with band energies (20 atoms, 32 k-points, bands at 4 k-points): 35 s on 32 vCPUs (AMD EPYC).", "HSE06 single point (20 atoms, 8 k-points, cell with vacuum): 5.2 min on 16 vCPUs (AMD EPYC).", "HSE06 single point (60 atoms, 4 k-points, cell with vacuum): 34 min on 32 vCPUs (AMD EPYC).", "Together these used 29 vCPU-hours.", "These runs were for 4 cuts of its faces together."]}}